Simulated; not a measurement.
{"formula": "LuCu6O8I", "space_group": "Fm-3m", "property": "magnetic ground state among collinear orders", "method": {"name": "r²SCAN", "program": "dft", "known_error": "On oxides and halides that come out as metals without a U in our tests, it told rightly whether a magnet has a net moment or is an antiferromagnet in 25 of 44, and gave moments to 32 of 38 that have no magnetic order. Its competing phases and elements may have used any of our builds. Put on one zero, their energies agreed within 0.13 meV per atom in nine of ten, but about one magnetic run in fifty ended in another state."}, "notes": ["The moments are spins alone, and a site's is that within a sphere whose radius is about 0.4 of its atom's shortest bond.", "The values with spin–orbit coupling rest on a further run, with no atom moved and the spins started along c. All the others leave it out.", "The polarisation is averaged over about 0.1 eV.", "Without a U, r²SCAN can turn an insulating oxide or halide with moments into a metal.", "r²SCAN can give a metal moments that are too large, or that the real one lacks, and can choose the wrong order."], "caution": "Some of these results are doubtful; see the notes after them.", "structure": {"cell": {"a": 9.203}, "sites": [["Lu", "4a", 0, 0, 0], ["Cu", "24d", 0, 0.25, 0.25], ["I", "4b", 0.5, 0.5, 0.5], ["O", "32f", 0.1431, 0.1431, 0.1431]], "relaxed_in": "r²SCAN", "starting_structure": "a calculated one, made by putting other elements into a structure from the Materials Project or the Crystallography Open Database and relaxing it with the learned potential PET-OMat"}, "values": {"magnetic_order": "ferromagnetic", "kind_of_order_is_decided_in_this_method": true, "net_moment_μB_per_formula_unit": 4.0, "magnetisation_T": 0.24, "site_moments_μB": {"Cu": 0.45, "I": 0.07, "O": 0.14}, "spin_polarisation_at_fermi_level_percent": 99, "whole_band_gap_of_the_insulating_spin_eV": 0.68, "with_spin_orbit": {"sizes_of_spin_moments_μB": {"Cu": 0.45}, "net_spin_moment_μB_per_formula_unit": 3.99}, "without_it_on_the_same_k_points": {"sizes_of_spin_moments_μB": {"Cu": 0.45}, "net_spin_moment_μB_per_formula_unit": 4.0}, "list_of_orders": [{"order": "parallel spins", "energy_meV_per_magnetic_atom": 0}, {"order": "spins opposed in 1/3 of the Cu–Cu pairs at 3.25 Å, 1/3 of the bridged Cu–Cu pairs at 4.60 Å and 2/3 at 6.51 Å", "energy_meV_per_magnetic_atom": 6.5}, {"order": "spins opposed in 1/4 of the Cu–Cu pairs at 3.25 Å, half of the bridged Cu–Cu pairs at 4.60 Å and half at 6.51 Å", "energy_meV_per_magnetic_atom": 6.8}]}, "ground_state": {"method": "r²SCAN", "program": "dft", "energy_above_hull_meV_per_atom": 0}, "notes_on_the_results": {"notes": ["By their coarse meshes of k-points, the list's energies can be several meV off.", "The pairs that I bridges at over 140° are Cu–I–Cu at 6.51 Å (180°).", "This is the lowest state found from ten collinear starts. The list's distances and energies, per Cu, are from rougher runs with fewer k-points, on the structure relaxed from parallel spins. With the two compared states relaxed and with the full k-points, the best other state lies 4.8 meV per Cu higher. The list leaves out further states, from +7.6 up.", "It is a half-metal, with its gap in the minority spin."]}}